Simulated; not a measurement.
{"formula": "V2Ni8As", "space_group": "C2/m", "property": "relaxed structure and formation energy", "method": {"name": "r²SCAN", "program": "dft", "known_error": "On magnetic metals in our tests, it missed measured formation enthalpies by 0.08 eV per atom and volumes by 2% on average. Its competing phases and elements may have used any of our builds. Put on one zero, their energies agreed within 0.13 meV per atom in nine of ten, but about one magnetic run in fifty ended in another state."}, "notes": ["A learned potential took the relaxation's first steps, and DFT finished it. No distortion of lower symmetry was looked for, except any that an order of spins or orbitals brings, so the crystal may be unstable against one.", "The hull is built from a list of measured and predicted phases of these elements, in the same method. Most of those were relaxed by a learned potential and then loosely by DFT, which in a few left the potential's cell as it was.", "In our tests the cohesive energies of 22 transition metals missed by 0.4 eV per atom on average, and a compound carries its elements' errors in proportion.", "The states at the Fermi level are averaged over about 0.1 eV.", "A label such as Ni1 counts that element's sites, in the structure's order.", "The formation energy is relative to bcc V, ferromagnetic fcc Ni and black As (not its usual form).", "Our list of phases has no other structure of this formula, so none was compared."], "caution": "Some of these results are doubtful; see the notes after them.", "structure": {"cell": {"a": 12.742, "b": 3.574, "c": 5.58, "beta": 105.01}, "sites": [["V", "4i", 0.2791, 0, 0.3501], ["Ni", "4i", 0.0921, 0, 0.4521], ["Ni", "4i", 0.1791, 0, 0.9101], ["Ni", "4i", 0.3547, 0, 0.8086], ["Ni", "4i", 0.4573, 0, 0.2727], ["As", "2a", 0, 0, 0]], "relaxed_in": "r²SCAN", "before_relaxation": {"source": "a calculated one from the Alexandria database", "space_group": "C2/m", "cell": {"a": 12.846, "b": 3.618, "c": 5.689, "beta": 106.17}, "sites": [["V", "4i", 0.2805, 0, 0.3476], ["Ni", "4i", 0.094, 0, 0.4517], ["Ni", "4i", 0.1798, 0, 0.9088], ["Ni", "4i", 0.3536, 0, 0.8058], ["Ni", "4i", 0.4571, 0, 0.2728], ["As", "2a", 0, 0, 0]]}}, "values": {"formation_energy_eV_per_atom": -0.139, "energy_above_hull_meV_per_atom": 92, "cohesive_energy_eV_per_atom": 4.63, "band_gap_eV": 0.0, "states_at_fermi_level_per_eV_per_atom": 0.91, "unenhanced_sommerfeld_coefficient_mJ_per_K2_per_mol_of_atoms": 2.14, "density_g_per_cm3": 8.75, "volume_Å3_per_atom": 11.16, "magnetic_order": "antiferromagnetic", "kind_of_order_is_decided_in_this_method": true, "net_moment_μB_per_formula_unit": 0.0, "dimensions_of_bonding": 3, "is_polar": false, "nearest_neighbours_Å": {"V–Ni": 2.42, "Ni–Ni": 2.45, "Ni–As": 2.46}, "neighbours": {"V": "10 Ni at 2.42 to 2.59 Å and 2 V at 2.68 Å [cuboctahedron]", "Ni1": "3 V (2 at 2.48 and 1 at 2.59 Å), 1 As at 2.49 Å and 8 Ni (2 at 2.50, 3 at 2.51 and 3 at 2.54 Å)", "Ni2": "3 V (2 at 2.45 and 1 at 2.46 Å), 8 Ni at 2.45 to 2.56 Å and 1 As at 2.46 Å", "Ni3": "7 Ni at 2.45 to 2.58 Å, 3 V (2 at 2.47 and 1 at 2.49 Å) and 2 As at 2.60 Å", "Ni4": "1 V at 2.42 Å, 9 Ni at 2.49 to 2.58 Å and 2 As at 2.50 Å", "As": "12 Ni at 2.46 to 2.60 Å [AsNi₁₂ cuboctahedron]"}, "lowest_mixture_of_other_formulas": [{"formula": "VNi3", "space_group": "I4/mmm", "share_of_atoms": 0.727, "formation_energy_eV_per_atom": -0.223, "structure_is_from": "the Materials Project"}, {"formula": "Ni12As5", "space_group": "I4/m", "share_of_atoms": 0.189, "formation_energy_eV_per_atom": -0.224, "structure_is_by_analogy": true}, {"formula": "Ni11As8", "space_group": "P4_12_12", "share_of_atoms": 0.084, "formation_energy_eV_per_atom": -0.309, "structure_is_from": "the Materials Project"}], "energy_above_that_mixture_meV_per_atom": 92}, "notes_on_the_results": {"notes": ["DFT often gives a metal weak moments that the real one lacks, so this one's may not be real."]}, "run_times": {"relaxation_and_ground_state": ["The learned potential PET-OMat, first guess at the structure, which DFT may not use (11 atoms): 11 s on 4 vCPUs (Intel Xeon).", "r²SCAN single point, 2 runs (11 atoms): 24 s (392 k-points, light settings) and 39 s (80 k-points, spin-polarised) on 4 vCPUs (Intel Xeon).", "r²SCAN single point, 16 runs: from 8 s (11 atoms, 432 k-points, spin-polarised, light settings) to 92 s (22 atoms, 240 k-points, spin-polarised, light settings) on 16 vCPUs, summing to 9.8 min.", "r²SCAN relaxation, 5 runs: from 17 s (11 atoms, 336 k-points, 7 steps) to 1.9 min (22 atoms, 432 k-points, spin-polarised, 6 steps) on 16 vCPUs (AMD EPYC), summing to 5.8 min.", "r²SCAN single point, 4 runs (spin-polarised, light settings): from 72 s (22 atoms, 196 k-points) to 4.6 min (22 atoms, 216 k-points) on 16 vCPUs, summing to 13 min.", "r²SCAN single point with band energies, 2 runs (22 atoms, 432 k-points, spin-polarised): 61 s (bands at 138 k-points) and 1.9 min (bands at 139 k-points) on 16 vCPUs.", "Together these used 8.4 vCPU-hours."]}}